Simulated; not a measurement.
{"formula": "Ag2V2O7", "space_group": "Fdd2", "property": "magnetic ordering temperature, exchange couplings and magnons", "method": {"name": "r²SCAN linear response, with a classical Monte Carlo", "program": "The DFT code and UppASD 6.0.2", "known_error": "Our tests had too few crystals with such spins to give its error."}, "notes": ["The spins are turned slightly, with all the electrons free to relax, and the energy is mapped on E = −Σ J e·e over pairs of unit vectors, so a positive J favours parallel spins.", "The magnons are from linear spin-wave theory without anisotropy.", "The Curie–Weiss temperature is much rougher than an ordering temperature, and can have the wrong sign where couplings compete.", "A coupling's neighbours are the number of such pairs that an atom of its first site has, on average.", "With the same couplings, quantum spins S would have mean-field and Curie–Weiss temperatures (S + 1)/S times as large as these classical ones.", "The remaining notes are on the crystal's structure and ground state.", "r²SCAN can choose the wrong magnetic order, or give one to a crystal that really has none."], "caution": "The crystal's structure or ground state is in some doubt; see the notes after the results.", "structure": {"cell": {"a": 8.463, "b": 22.087, "c": 6.755}, "sites": [["Ag", "16b", 0.0976, 0.0774, 0], ["V", "16b", 0.1024, 0.3008, 0.7327], ["O", "8a", 0, 0, 0.4033], ["O", "16b", 0.0623, 0.2386, 0.2782], ["O", "16b", 0.0732, 0.3518, 0.537], ["O", "16b", 0.0822, 0.0853, 0.6882]], "relaxed_in": "r²SCAN", "starting_structure": "a guess, made by putting other elements into another crystal's structure, and relaxing or resizing it with learned potentials"}, "values": {"neel_temperature_K": 83, "mean_field_temperature_K": 112, "curie_weiss_temperature_K": -77, "model_keeps_the_order": true, "magnon_bandwidth_meV": 79, "fastest_magnon_speed_km_per_s": 32, "slowest_magnon_speed_km_per_s": 21, "mean_spins_with_what_they_induce_μB": {"Ag": 0.79}, "chief_couplings": [{"pair": "Ag–Ag", "distance_Å": 3.43, "neighbours": 2, "spins": "opposed", "J_meV": -3.62}, {"pair": "Ag–Ag", "distance_Å": 3.8, "neighbours": 1, "spins": "opposed", "J_meV": -0.22}, {"pair": "Ag–Ag", "distance_Å": 5.41, "neighbours": 2, "spins": "parallel", "J_meV": 0.92}, {"pair": "Ag–Ag", "distance_Å": 5.41, "neighbours": 2, "spins": "parallel", "J_meV": 0.08}, {"pair": "Ag–Ag", "distance_Å": 5.45, "neighbours": 2, "spins": "opposed", "J_meV": -6.87}, {"pair": "Ag–Ag", "distance_Å": 5.79, "neighbours": 2, "spins": "parallel", "J_meV": 0.26}, {"pair": "Ag–Ag", "distance_Å": 5.88, "neighbours": 2, "spins": "opposed", "J_meV": -0.93}, {"pair": "Ag–Ag", "distance_Å": 7.44, "neighbours": 2, "spins": "parallel", "J_meV": 0.41}, {"pair": "Ag–Ag", "distance_Å": 7.62, "neighbours": 1, "spins": "opposed", "J_meV": -1.52}]}, "ground_state": {"method": "r²SCAN", "program": "dft", "energy_above_hull_meV_per_atom": 63, "magnetic_order": "antiferromagnetic"}, "notes_on_the_results": {"notes": ["In this calculation it is an insulator. Divalent silver is like divalent copper, for which KCuF₃ came out over four times too warm, and it has hardly been tested here.", "All of one atom's couplings add up to: Ag +28.9 meV. In such a sum each counts as positive where it favours this order. The model fades them out between 7 and 14 Å, and each sum is of the faded ones, though the chief couplings are given whole. In the model, parallel spins lie 24 meV per spin above this order, with the structure held.", "In the model this order is stable against every small turn, so no spiral, canting or other order lies lower.", "The response is on a k-mesh of 96 points, with a smearing of 0.05 eV.", "The remaining notes are on the crystal's structure and ground state.", "Another structure of this formula, one built by analogy with a form of Cu₂V₂O₇, in space group C2/c, lies 9 meV per atom below the crystal.", "Without a U, the gap in r²SCAN of a compound with moments on an open d shell can be several times too narrow."]}, "run_times": {"this_property": ["r²SCAN single point (22 atoms, 48 k-points, spin-polarised, light settings): 11 s on 16 vCPUs (Intel Xeon).", "r²SCAN single point with exchange couplings (22 atoms, 96 k-points, spin-polarised): 14 min on 16 vCPUs (Intel Xeon).", "UppASD, classical Heisenberg Monte Carlo temperature scan with the model's ground state and spin waves (4 spins and 296 couplings per cell, supercells of some thousands of spins): 1.7 min on 2 vCPUs (AMD EPYC).", "Together these used 3.7 vCPU-hours."]}}